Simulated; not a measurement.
{"formula": "NpPS4", "space_group": "I4_1/acd", "property": "band gap", "method": {"name": "HSE06, without phonons or spin–orbit coupling", "program": "dft", "known_error": "We have no test on such magnets, and in our tests on four magnetic dioxides of actinides HSE06 missed the measured gap by 0.3 eV on average."}, "notes": ["HSE06's band edges were sought on its k-mesh, at points where the ground state's bands lie at or near their edges, and where its own levels pointed to a narrower gap. So a place that symmetry doesn't fix is usually taken from those bands, and is only rough.", "Spin–orbit coupling, which is left out, splits a partly filled f shell, and may change this gap markedly.", "Coordinates of k are in the reciprocal axes of the conventional cell.", "The remaining notes are on the crystal's structure and ground state.", "A partly filled 5f shell has several states in r²SCAN, and a calculation can end in one that is up to 0.1 eV per atom above the lowest, with another gap and another ranking of the magnetic orders.", "The ground state's moments on neptunium are the spins alone, without the orbital moments that spin–orbit coupling brings. The real moments on neptunium, and their order, may be quite different, or they may vanish.", "r²SCAN puts the filled 5f levels of neptunium too high and the empty ones too low, so the real gap may be much wider than r²SCAN's.", "r²SCAN can choose the wrong magnetic order, or give one to a crystal that really has none."], "caution": "The crystal's structure or ground state is in some doubt; see the notes after the results.", "values": {"band_gap_eV": 2.93, "gap_type": "indirect", "valence_top_at": "Γ", "conduction_bottom_at": "near k = (0.33, 0, 1)", "least_direct_gap_eV": 2.98, "least_direct_gap_at": "near k = (0.33, 0, 1)", "band_gap_with_spin_orbit_eV": null}, "structure": {"origin_choice": 2, "cell": {"a": 10.973, "c": 19.308}, "sites": [["Np", "8a", 0, 0.25, 0.375], ["Np", "8b", 0, 0.25, 0.125], ["P", "16e", 0.0369, 0, 0.25], ["S", "32g", 0.0666, 0.0026, 0.8376], ["S", "32g", 0.0922, 0.6146, 0.9976]], "relaxed_in": "r²SCAN", "starting_structure": "a measured one from the Crystallography Open Database"}, "ground_state": {"method": "r²SCAN", "program": "dft", "energy_above_hull_meV_per_atom": 0, "band_gap_eV": 1.7, "band_gap_with_spin_orbit_eV": 1.45, "magnetic_order": "antiferromagnetic"}, "notes_on_the_results": {"notes": ["HSE06 with spin–orbit coupling isn't set up here for magnets. The change that the coupling makes in r²SCAN would leave a gap of 2.68 eV, but what it does to this partly filled shell there needn't hold in HSE06.", "The remaining notes are on the crystal's structure and ground state.", "In its magnetic order, a distortion shifts atoms by up to 0.04 Å, which is averaged out in the structure that is given.", "The ground state's band edges weren't searched for again with spin–orbit coupling, so its gap with that may be too wide."]}, "run_times": {"this_property": ["HSE06 single point with band energies, 2 runs (48 atoms, 9 k-points, spin-polarised): 66 min (bands at 6 k-points) and 74 min (bands at 7 k-points) on 32 vCPUs (AMD EPYC).", "PBEsol+U single point, 2 runs (48 atoms, 4 k-points, spin-polarised): 2.2 to 8.7 min each on 4 vCPUs (AMD EPYC).", "PBEsol+U search for the lowest filling of the orbitals (48 atoms, 4 k-points, spin-polarised, light settings): 7.7 min on 4 vCPUs (AMD EPYC).", "Together these used 76 vCPU-hours."]}}